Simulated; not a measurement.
{"formula": "InPS4", "space_group": "I-4", "property": "the gap and the moments in a hybrid functional", "method": {"name": "a hybrid functional, starting from the crystal as relaxed in r²SCAN", "program": "dft", "settings": {"hybrid": "r2SCANh"}, "run_in": "r²SCANh", "as_run": ["The DFT code calculated the crystal as relaxed in r²SCAN, with no atom moved, in r²SCANh, which has 10% exact exchange at every range, with the rest of exchange and correlation from r²SCAN."], "in_general": "Bands and any moments are made self-consistent in the hybrid from the ground state's magnetic order, with atoms held and without spin–orbit coupling. The less a crystal screens, the more exact exchange it needs. In our tests against 125 nonmagnetic solids' measured gaps, HSE06 was mostly nearer where PBE0 gave under 5 eV, which averaged 0.5 too wide. PBE0 was nearer above. Beyond 6.5 eV both fell short. The DFT code gives the levels and the moments, and our own scripts find the band edges among them."}, "notes": ["The DFT code calculated the crystal as relaxed in r²SCAN, with no atom moved, in r²SCANh, which has 10% exact exchange at every range, with the rest of exchange and correlation from r²SCAN."], "structure": {"cell": {"a": 5.757, "c": 9.043}, "sites": [["In", "2a", 0, 0, 0], ["P", "2c", 0, 0.5, 0.25], ["S", "8g", 0.1953, 0.2688, 0.3693]], "relaxed_in": "r²SCAN", "starting_structure": "a measured one from the Crystallography Open Database"}, "values": {"band_gap_by_r²SCANh_in_eV": 3.5}, "notes_on_the_results": {"notes": ["Band gap (r²SCANh): 3.50 eV, indirect, from the zone-boundary point k = (0.5, 0.5, 0) to Γ. The least direct gap is 3.58 eV, at the zone-boundary point k = (0.5, 0.5, 0). r²SCAN's own gap is 2.87 eV, and its least direct gap is 2.93 eV. Here k is in the reciprocal axes of the conventional cell."]}, "run_times": {"this_calculation": ["r²SCANh single point with band energies (6 atoms, 4×4×4 k-mesh, bands at 1 k-point): 13 s on 16 vCPUs (Intel Xeon)."]}}